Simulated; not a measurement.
{"formula": "NiRu2Ir2", "space_group": "C2/c", "property": "relaxed structure and formation energy", "method": {"name": "r²SCAN", "program": "dft", "known_error": "On magnetic metals in our tests, it missed measured formation enthalpies by 0.08 eV per atom and volumes by 2% on average. Its competing phases and elements may have used any of our builds. Put on one zero, their energies agreed within 0.13 meV per atom in nine of ten, but about one magnetic run in fifty ended in another state."}, "notes": ["A learned potential took the relaxation's first steps, and DFT finished it. No distortion of lower symmetry was looked for, except any that an order of spins or orbitals brings, so the crystal may be unstable against one.", "The values with spin–orbit coupling rest on a further run, with no atom moved and the spins started along c. All the others leave it out.", "The hull is built from a list of measured and predicted phases of these elements, in the same method. Most of those were relaxed by a learned potential and then loosely by DFT, which in a few left the potential's cell as it was.", "In our tests the cohesive energies of 22 transition metals missed by 0.4 eV per atom on average, and a compound carries its elements' errors in proportion.", "The states at the Fermi level are averaged over about 0.1 eV.", "The formation energy is relative to ferromagnetic fcc Ni, hcp Ru and fcc Ir.", "Our list of phases has no other structure of this formula, so none was compared."], "caution": "Some of these results are doubtful; see the notes after them.", "values": {"formation_energy_eV_per_atom": 0.019, "energy_above_hull_meV_per_atom": 62, "cohesive_energy_eV_per_atom": 6.28, "band_gap_eV": 0.0, "states_at_fermi_level_per_eV_per_atom": 1.05, "unenhanced_sommerfeld_coefficient_mJ_per_K2_per_mol_of_atoms": 2.46, "density_g_per_cm3": 16.14, "volume_Å3_per_atom": 13.28, "magnetic_order": "ferromagnetic", "kind_of_order_is_decided_in_this_method": true, "net_moment_μB_per_formula_unit": 0.79, "formation_energy_with_spin_orbit_eV_per_atom": 0.011, "band_gap_with_spin_orbit_eV": 0.0, "states_at_fermi_level_with_spin_orbit_per_eV_per_atom": 1.06, "dimensions_of_bonding": 3, "is_polar": false, "nearest_neighbours_Å": {"Ir–Ir": 2.62, "Ru–Ru": 2.62, "Ni–Ir": 2.63}, "neighbours": {"Ni": "6 Ir (4 at 2.63 and 2 at 2.69 Å) and 6 Ru (2 at 2.64, 2 at 2.67 and 2 at 2.68 Å) [anticuboctahedron]", "Ru": "3 Ru (1 at 2.62 and 2 at 2.68 Å), 6 Ir at 2.62 to 2.70 Å and 3 Ni (1 at 2.64, 1 at 2.67 and 1 at 2.68 Å) [anticuboctahedron]", "Ir": "3 Ir (1 at 2.62 and 2 at 2.72 Å), 6 Ru at 2.62 to 2.70 Å and 3 Ni (2 at 2.63 and 1 at 2.69 Å) [anticuboctahedron]"}, "shortest_distances_of_other_pairs_Å": {"Ni–Ni": 3.74}, "lowest_mixture_of_other_formulas": [{"formula": "Ru2Ir", "space_group": "Cmcm", "share_of_atoms": 0.6, "formation_energy_eV_per_atom": -0.057, "structure_is_from": "Alexandria"}, {"formula": "NiIr", "space_group": "I4_1/amd", "share_of_atoms": 0.4, "formation_energy_eV_per_atom": -0.021, "structure_is_from": "Alexandria"}], "energy_above_that_mixture_meV_per_atom": 62}, "structure": {"cell": {"a": 9.012, "b": 4.641, "c": 6.806, "beta": 111.11}, "sites": [["Ni", "4e", 0, 0.1659, 0.25], ["Ru", "8f", 0.1021, 0.3325, 0.9494], ["Ir", "8f", 0.1961, 0.165, 0.6449]], "relaxed_in": "r²SCAN", "before_relaxation": {"source": "a calculated one from the Alexandria database", "space_group": "C2/c", "cell": {"a": 9.087, "b": 4.685, "c": 6.874, "beta": 110.92}, "sites": [["Ni", "4e", 0, 0.1662, 0.25], ["Ru", "8f", 0.1018, 0.331, 0.9495], ["Ir", "8f", 0.1972, 0.1664, 0.6458]]}}, "notes_on_the_results": {"notes": ["DFT often gives a metal weak moments that the real one lacks, so this one's may not be real."]}, "run_times": {"relaxation_and_ground_state": ["The learned potential PET-OMat, first guess at the structure, which DFT may not use (10 atoms): 8 s on 4 vCPUs (AMD EPYC).", "r²SCAN single point, 2 runs (10 atoms): 15 s (240 k-points, light settings) and 23 s (72 k-points, spin-polarised) on 4 vCPUs (Intel Xeon).", "r²SCAN single point, 7 runs (spin-polarised): from 15 s (10 atoms, 240 k-points, light settings) to 74 s (10 atoms, 726 k-points) on 16 vCPUs, summing to 4.8 min.", "r²SCAN relaxation, 5 runs (spin-polarised): from 42 s (10 atoms, 288 k-points, 6 steps) to 4.5 min (20 atoms, 360 k-points, 6 steps) on 16 vCPUs, summing to 9.4 min.", "r²SCAN single point, 7 runs (spin-polarised, light settings): from 50 s to 2.2 min (both of those: 20 atoms, 120 k-points) on 16 vCPUs, summing to 12 min.", "r²SCAN single point with band energies (10 atoms, 720 k-points, bands at 497 k-points, spin-polarised): 58 s on 16 vCPUs (Intel Xeon).", "r²SCAN single point with density of states (10 atoms, 192 k-points, 1,536-point k-mesh for the density of states, spin-polarised): 17 s on 16 vCPUs (AMD EPYC).", "r²SCAN+SOC single point with density of states (10 atoms, 192 k-points, 1,536-point k-mesh for the density of states): 2.6 min on 16 vCPUs (Intel Xeon).", "Together these used 8.2 vCPU-hours."]}}